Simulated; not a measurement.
{"formula": "Ca3SnF2", "space_group": "Cmcm", "property": "Seebeck coefficient against doping and temperature", "of": {"carriers": "electrons"}, "method": {"name": "Boltzmann equation at a constant relaxation time, on r²SCAN's bands with spin–orbit coupling", "program": "The DFT code and BoltzTraP2 26.3.1", "known_error": "In our only tests with gaps over 1 eV in r²SCAN, on three oxides and TiCoSb, whose gaps reach 2.2 eV, it fell short of all 14 measured coefficients, typically by a third."}, "notes": ["Each mass is that of one parabolic band with as many electrons and the same conductivity or Seebeck coefficient. Those are of the electrons alone, and count the undoped crystal's own among them.", "While one sign of carrier conducts, the coefficient depends on how the relaxation time changes with energy, and not on its length. The second set of values has scattering in proportion to the density of states, which in doped crystals missed measurements by more, nearly always falling short, and sometimes had the wrong sign.", "Doping only moves the Fermi level in the static crystal's bands, which is crude at 10²¹ per cm³. Phonon drag and polarons are left out, and whether the crystal can be so doped or so heated isn't calculated.", "The remaining notes are on the crystal's structure and ground state.", "The gap in r²SCAN is typically 20 to 30% too narrow, by our tests."], "caution": "Some of these results are doubtful; see the notes after them.", "structure": {"cell": {"a": 8.976, "b": 11.615, "c": 5.262}, "sites": [["Ca", "4c", 0, 0.1114, 0.25], ["Ca", "8g", 0.2013, 0.3865, 0.25], ["Sn", "4c", 0, 0.6959, 0.25], ["F", "8e", 0.1529, 0, 0]], "relaxed_in": "r²SCAN", "starting_structure": "a calculated one from the Alexandria database"}, "values": {"net_doping_per_cm3": [1e+18, 1e+19, 1e+20, 1e+21], "seebeck_coefficient_microvolt_per_K": {"300 K": [-563, -367, -182, -73], "600 K": [-672, -474, -282, -124], "900 K": [-708, -536, -340, -160]}, "seebeck_coefficient_with_scattering_by_density_of_states_microvolt_per_K": {"300 K": [-496, -302, -134, 16], "600 K": [-593, -395, -203, -35], "900 K": [-633, -453, -258, -80]}, "seebeck_coefficient_by_axis_microvolt_per_K": {"a": {"300 K": [-578, -382, -202, -119], "600 K": [-727, -529, -337, -171], "900 K": [-725, -587, -391, -200]}, "b": {"300 K": [-512, -315, -141, -128], "600 K": [-710, -514, -335, -217], "900 K": [-789, -628, -435, -258]}, "c": {"300 K": [-563, -366, -181, -58], "600 K": [-659, -461, -268, -104], "900 K": [-699, -516, -320, -138]}}, "conductivity_over_relaxation_time_1e18_per_ohm_m_s": {"300 K": [0.043, 0.43, 4.3, 34], "600 K": [0.037, 0.37, 3.6, 29], "900 K": [0.031, 0.29, 2.9, 24]}, "conductivity_over_relaxation_time_by_axis_1e18_per_ohm_m_s": {"a": {"300 K": [0.016, 0.16, 1.7, 22], "600 K": [0.019, 0.19, 1.9, 21], "900 K": [0.021, 0.19, 1.9, 20]}, "b": {"300 K": [0.0039, 0.038, 0.3, 2.5], "600 K": [0.0029, 0.029, 0.28, 3.0], "900 K": [0.0034, 0.032, 0.32, 3.5]}, "c": {"300 K": [0.11, 1.1, 11, 77], "600 K": [0.089, 0.89, 8.6, 63], "900 K": [0.069, 0.66, 6.4, 50]}}, "undoped_seebeck_coefficient_microvolt_per_K": {"600 K": -601, "900 K": -451}, "undoped_seebeck_coefficient_with_scattering_by_density_of_states_microvolt_per_K": {"600 K": -691, "900 K": -494}, "undoped_seebeck_coefficient_by_axis_microvolt_per_K": {"a": {"600 K": 134, "900 K": -138}, "b": {"600 K": -251, "900 K": -387}, "c": {"600 K": -937, "900 K": -597}}, "undoped_conductivity_over_relaxation_time_1e18_per_ohm_m_s": {"600 K": 9.2e-05, "900 K": 0.0082}, "undoped_conductivity_over_relaxation_time_by_axis_1e18_per_ohm_m_s": {"a": {"600 K": 8.1e-05, "900 K": 0.0074}, "b": {"600 K": 9e-06, "900 K": 0.00099}, "c": {"600 K": 0.00019, "900 K": 0.016}}, "undoped_carriers_of_each_sign_per_cm3": {"600 K": 1900000000000000.0, "900 K": 2.1e+17}, "fermi_level_above_the_conduction_band_bottom_eV": {"300 K": [-0.1, -0.04, 0.04, 0.17], "600 K": [-0.27, -0.15, -0.02, 0.14], "900 K": [-0.46, -0.29, -0.1, 0.1]}, "conductivity_mass_in_electron_masses": {"300 K": [0.65, 0.65, 0.66, 0.84], "600 K": [0.76, 0.76, 0.78, 0.98], "900 K": [0.96, 0.96, 0.98, 1.2]}, "seebeck_mass_in_electron_masses": {"300 K": [1.7, 1.7, 1.8, 2.5], "600 K": [2.0, 2.0, 2.0, 2.4], "900 K": [2.1, 2.2, 2.2, 2.2]}, "highest_power_factor_over_relaxation_time_1e10_W_per_m_K2_s": {"300 K": 18, "600 K": 45, "900 K": 62}, "doping_at_that_power_factor_per_cm3": {"300 K": 1e+21, "600 K": 8e+20, "900 K": 9e+20}, "seebeck_coefficient_at_that_power_factor_microvolt_per_K": {"300 K": -73, "600 K": -137, "900 K": -168}, "with_a_coefficient_of_at_least_100_microvolt_per_K": {"highest_power_factor_over_relaxation_time_1e10_W_per_m_K2_s": {"300 K": 15}, "doping_at_that_power_factor_per_cm3": {"300 K": 2e+20}, "seebeck_coefficient_at_that_power_factor_microvolt_per_K": {"300 K": -134}}, "gap_of_these_bands_eV": 1.21}, "ground_state": {"method": "r²SCAN", "program": "dft", "energy_above_hull_meV_per_atom": 8, "magnetic_order": "none"}, "notes_on_the_results": {"notes": ["The undoped crystal's own electrons and holes change the coefficient by 10 μV/K or more up to 10¹⁸ per cm³ at 900 K, and the second set's often at heavier doping and lower temperature too. Those values hang on the gap, and on giving electrons and holes the same relaxation time. r²SCAN usually makes a gap too narrow. HSE06 gives these bands a gap of 1.39 eV.", "The bands have a gap of 1.21 eV, against a gap of 1.27 eV without spin–orbit coupling.", "Within 0.3 eV of their bottom, the conduction bands have minima at Γ (one valley), at the zone-boundary point k = (0, 1, 0) (one valley, 0.03 eV higher), at a point near k = (0.47, 0, 0.39) (4 valleys, 0.15 eV higher) and at Γ (one valley, 0.29 eV higher). Here k is in the reciprocal axes of the conventional cell. Valleys with a barrier of under 15 meV between them count as one. Where two bands cross, the interpolation can make the crossing look like a valley.", "The sums count the calculated bands' states within 1.2 eV of the band edges, with BoltzTraP2's limit on the Fermi function's argument (fd._FD_XMAX) set to 60. For the second set, our script finds the mean squared velocity at each energy in bins of 0.005 meV, on up to eight randomly shifted k-meshes.", "BoltzTraP2 interpolated the bands from 299 k-points that symmetry leaves distinct, and misses further points near the edges by about 2 meV. As a check, the sums were repeated with those further points in the interpolation, with other random shifts. That changes the given tables of Seebeck coefficients and conductivities by 2% or less, with a coefficient's size taken as at least 86 μV/K and at most 500.", "The undoped values hang on the gap, and the coefficient above all on the assumption that electrons and holes have the same relaxation time. At 600 K they hold only for a perfect crystal, since a real one's defects can outnumber so few carriers. At 300 K so few carriers cross the gap that they aren't given.", "The values without an axis are for grains of all orientations side by side. It can conduct under 5% as well along b as it does at best, so the coefficient there is of little use, and a few carriers of the other sign can set it.", "The highest power factor is sought among the dopings of 10¹⁷ to 10²¹ per cm³ that give the coefficient the carriers' own sign, and leave the Fermi level within 0.5 eV of the gap. At 300 K it is still rising at one of those limits. At 300 K its coefficient is under 100 μV/K in size, so the carriers' own conduction of heat would leave a poor thermoelectric."]}, "run_times": {"this_property": ["r²SCAN+SOC single point with band energies, 3 runs (12 atoms, 45 k-points): from 18 s (bands at 36 k-points) to 55 s (bands at 140 k-points) on 16 vCPUs (AMD EPYC), summing to 1.9 min.", "BoltzTraP2, band interpolation and Boltzmann transport, 2 runs (12 atoms, 11 bands): 16 s (327 irreducible k-points) and 21 s (299 irreducible k-points) on 4 vCPUs (AMD EPYC).", "BoltzTraP2, band interpolation and search for valleys (12 atoms, 11 bands, 299 irreducible k-points): 2 s on 4 vCPUs (AMD EPYC).", "Together these used 34 vCPU-minutes."]}}